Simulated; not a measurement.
{"formula": "V3Mo2Mn", "space_group": "Cmmm", "property": "magnetic ground state among collinear orders", "method": {"name": "r²SCAN", "program": "dft", "known_error": "On metals of V to Ni other than oxides and halides in our tests, it told rightly whether a magnet has a net moment or is an antiferromagnet in 82 of 96, made strong magnets' net moments 14% too large on average, and gave moments to 13 of 22 that have no magnetic order. Its competing phases and elements may have used any of our builds. Put on one zero, their energies agreed within 0.13 meV per atom in nine of ten, but about one magnetic run in fifty ended in another state."}, "notes": ["The moments are spins alone, and a site's is that within a sphere whose radius is about 0.4 of its atom's shortest bond.", "A label such as V1 counts that element's sites, in the structure's order.", "Plain r²SCAN's moments in the antiferromagnetic metals that we tested were about right where the measured ones are large, but 1 to 2 μB too high where those are about 2 μB or less. Plain r²SCAN also gives moments, small or large, to many metals that have no magnetic order."], "caution": "Some of these results are doubtful; see the notes after them.", "structure": {"cell": {"a": 4.277, "b": 12.84, "c": 6.087}, "sites": [["V", "4k", 0, 0, 0.2504], ["V", "8n", 0, 0.3327, 0.2512], ["Mo", "2b", 0.5, 0, 0], ["Mo", "2c", 0.5, 0, 0.5], ["Mo", "4i", 0, 0.1669, 0], ["Mn", "4j", 0, 0.1696, 0.5]], "relaxed_in": "r²SCAN", "starting_structure": "a calculated one from the Alexandria database"}, "values": {"magnetic_order": "antiferromagnetic", "kind_of_order_is_decided_in_this_method": true, "net_moment_μB_per_formula_unit": 0.0, "site_moments_μB": {"V1": [0.83, -0.83], "V2": [1.0, -1.0], "Mo2": [0.47, -0.47], "Mn": [2.63, -2.63]}, "list_of_orders": [{"order": "the ground state's order (spins opposed in all of the Mn–V2 pairs at 2.57 Å, all at 2.61 Å, none of the Mn–Mn pairs at 2.98 Å and all of the V2–V2 pairs at 3.06 Å)", "energy_meV_per_magnetic_atom": -18.4}, {"order": "spins opposed in all of the Mn–V2 pairs at 2.57 Å, all at 2.61 Å, none of the Mn–Mn pairs at 2.98 Å and none of the V2–V2 pairs at 3.06 Å", "energy_meV_per_magnetic_atom": 0}, {"order": "spins opposed in all of the Mn–V2 pairs at 2.57 Å, half at 2.61 Å, half of the Mn–Mn pairs at 2.98 Å and none of the V2–V2 pairs at 3.06 Å (0.3 μB on V and 2.0 μB on Mn)", "energy_meV_per_magnetic_atom": 41}]}, "ground_state": {"method": "r²SCAN", "program": "dft", "energy_above_hull_meV_per_atom": 43}, "notes_on_the_results": {"notes": ["By their coarse meshes of k-points, the list's energies can be several meV off.", "Spins are opposed in all of the Mn–V2 pairs at 2.58 Å and in all at 2.62 Å. The spins form alternating (001) layers, 1.5 to 3.1 Å apart.", "This is the lowest state found from 63 collinear starts. The list's distances and energies, per V or Mn atom, are from rougher runs with fewer k-points, on the structure relaxed from parallel spins. With the two compared states relaxed and with the full k-points, this state lies 20 meV per V or Mn atom below the state that parallel spins led to. Some spins of a parallel start turned over by themselves, so there is no relaxed parallel state to compare with. The list leaves out further states, from +45 up."]}}